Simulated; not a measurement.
{"series": "Ions by the loss of thf from Zn(thf)X2, in the gas", "what_changes": "the ligand X", "about": "These values are gathered from the members' own records, and the series may have further members that aren't given here. A pair of members is compared in the methods that have both. The methods disagree on it if two put it in opposite orders, each by more than any stated margin, and it's otherwise too close to tell if one is within that margin. Signs are counted likewise. A percentage is null where the mean size is within the margin. Agreement between methods doesn't show that they're right.", "quantities": [{"quantity": "the threshold at 0 K of dissociative ionisation, in eV", "methods_and_checks": ["A threshold is the least energy that an electron has to bring for the parts at rest, with no barrier or resonance calculated, and a negative one means that the step gives out energy. Single points in PySCF, in a triple-zeta basis with diffuse functions (quadruple zeta for CCSD(T)), on ωB97X-D3(BJ) structures, with a shared spin–orbit shift and, unless the value is vertical, zero-point energy. A member may never have been made. Each ion has the lowest form that any start reached. Other isomers weren't searched for, and may lie lower. The check that follows covers only the members that are marked as within it. On 16 measured thresholds of dissociative ionisation (of halomethanes, three hydrides and three carbonyls), ωB97M-V is off by a mean of 0.25 eV (2.1%), which passes the limit of 3% that was set beforehand, as do its trends."], "members": [{"member": "e⁻ + ZnMe2(thf) → ZnMe2⁺ + THF + 2 e⁻ (X = Me)", "ωB97M-V": 9.32, "PBE0-D3(BJ)": 9.05, "r²SCAN-D4": 9.02, "B2GP-PLYP-D3(BJ)": 9.2}, {"member": "e⁻ + ZnEt2(thf) → ZnEt2⁺ + THF + 2 e⁻ (X = Et)", "ωB97M-V": 8.54, "PBE0-D3(BJ)": 8.21, "r²SCAN-D4": 8.14, "B2GP-PLYP-D3(BJ)": 8.44}, {"member": "e⁻ + ZnCl2(thf) → ZnCl2⁺ + THF + 2 e⁻ (X = Cl)", "ωB97M-V": 12.53, "PBE0-D3(BJ)": 12.2, "r²SCAN-D4": 12.04, "B2GP-PLYP-D3(BJ)": 12.54}], "agreement": {"margin": 0.05, "all methods": {"on_each_member's_sign": {"agree": 3, "disagree": 0}, "on_each_pair's_order": {"agree": 3, "disagree": 0}}, "PBE0-D3(BJ) against ωB97M-V": {"on_each_member's_sign": {"agree": 3, "disagree": 0}, "on_each_pair's_order": {"agree": 3, "disagree": 0}, "mean_difference": -0.31, "mean_absolute_difference_as_percent_of_the_mean_size": 3.1, "mean_absolute_difference_in_changes_between_members_as_percent_of_their_mean_size": 1.5}, "r²SCAN-D4 against ωB97M-V": {"on_each_member's_sign": {"agree": 3, "disagree": 0}, "on_each_pair's_order": {"agree": 3, "disagree": 0}, "mean_difference": -0.397, "mean_absolute_difference_as_percent_of_the_mean_size": 3.9, "mean_absolute_difference_in_changes_between_members_as_percent_of_their_mean_size": 4.8}, "B2GP-PLYP-D3(BJ) against ωB97M-V": {"on_each_member's_sign": {"agree": 3, "disagree": 0}, "on_each_pair's_order": {"agree": 3, "disagree": 0}, "mean_difference": -0.07, "mean_absolute_difference_as_percent_of_the_mean_size": 0.8, "mean_absolute_difference_in_changes_between_members_as_percent_of_their_mean_size": 3.3}}}]}